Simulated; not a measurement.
{"formula": "PaON", "space_group": "Pnma", "property": "effective masses", "method": {"name": "r²SCAN without spin–orbit coupling or phonons, as the bare bands' conductivity masses, averaged over each edge's carriers at 300 K", "program": "The DFT code and BoltzTraP2 26.3.1", "known_error": "We have no test on f bands, whose masses depend strongly on the functional."}, "notes": ["A carrier's mass is the harmonic mean over directions.", "The distance to the next band is the least at one k-point, among the states within 0.1 eV of the edge.", "In reality an actinide's 5f bands are much changed by spin–orbit coupling and by correlation, which are left out, so the figures for any edge that is made of them are only a rough guide.", "Coordinates of k are in the reciprocal axes of the conventional cell.", "The remaining notes are on the crystal's structure and ground state.", "Few compounds of Pa have been made, so a missing competing phase is likelier than usual.", "Where empty 5f levels set the gap, that in r²SCAN can be far narrower than a hybrid functional's, and we haven't tested it against measurement."], "values": {"electron_mass_mₑ": 1.7, "electron_masses_by_direction_mₑ": {"along a": 1.3, "along c": 1.7, "along b": 2.6}, "electron_density_of_states_mass_mₑ": 5.9, "effective_density_of_conduction_states_at_300_K_per_cm3": 3.6e+20, "conduction_bottom_at": "zone-boundary point k = (0, 0, 0.5)", "distance_to_the_next_conduction_band_eV": 0.0, "hole_mass_mₑ": 1.4, "hole_masses_by_direction_mₑ": {"along b": 0.85, "along c": 1.4, "along a": 3.2}, "hole_density_of_states_mass_mₑ": 2.7, "effective_density_of_valence_states_at_300_K_per_cm3": 1.1e+20, "valence_top_at": "near k = (0, 0.43, 0)", "distance_to_the_next_valence_band_eV": 0.0}, "structure": {"cell": {"a": 7.622, "b": 3.822, "c": 5.416}, "sites": [["Pa", "4c", 0.1259, 0.25, 0.2366], ["O", "4c", 0.3818, 0.25, 0.9865], ["N", "4c", 0.3702, 0.25, 0.4864]], "relaxed_in": "r²SCAN", "starting_structure": "a calculated one from the Alexandria database"}, "ground_state": {"method": "r²SCAN", "program": "dft", "energy_above_hull_meV_per_atom": 0, "magnetic_order": "none"}, "notes_on_the_results": {"notes": ["Two bands meet at the conduction bottom, to within 5 meV."]}, "run_times": {"this_property": ["r²SCAN single point with band energies, 2 runs (12 atoms, 60 k-points): 11 s (bands at 2 k-points) and 16 s (bands at 69 k-points) on 4 vCPUs.", "r²SCAN single point with band energies, 5 runs (12 atoms, 60 k-points): from 8 s (bands at 254 k-points) to 14 s (bands at 281 k-points) on 16 vCPUs (AMD EPYC), summing to 55 s.", "BoltzTraP2, band interpolation and Boltzmann transport (12 atoms, 10 bands, 814 irreducible k-points): 33 s on 4 vCPUs (Intel Xeon).", "Together these used 19 vCPU-minutes."]}}